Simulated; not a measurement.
{"formula": "Hf3NbPd2", "space_group": "P4/mmm", "property": "optical response and colour of a metal", "method": {"name": "r²SCAN", "program": "dft", "known_error": "In our tests on 21 metals, its reflectance near 633 nm missed the measured one by 4 percentage points in the median, but by 19 to 28 in copper, TiN and AuAl₂, and in an earlier test by 38 in VN."}, "notes": ["The spectrum is that of independent particles, without local fields or spin–orbit coupling. The free electrons' damping isn't calculated, but taken as 0.1 eV. The transitions between bands are smeared by 0.1 eV, and their lifetimes, which would smooth peaks and dips, are left out.", "A reflectance is a flat surface's at normal incidence, and the colour is that of its mirror reflection in daylight. They and ε are means over polarisations. The film is free-standing and has that mean ε, and the sunlight is AM1.5G. The sphere is far smaller than the wavelength, and a value for a range is a mean over photon energy.", "The lowest plasmon is taken as the first energy at which ε₁ rises through zero with an ε₂ under 2, or under 5 if that zero is sharp. The strongest peak of energy loss can lie far higher. Over 8 eV ε₁ often grazes zero, so the plasmon can be many eV wide, and another zero could have counted. Its energy hasn't been tested against measurement."], "structure": {"cell": {"a": 3.353, "c": 9.958}, "sites": [["Hf", "1a", 0, 0, 0], ["Hf", "2g", 0, 0, 0.3301], ["Nb", "1d", 0.5, 0.5, 0.5], ["Pd", "2h", 0.5, 0.5, 0.155]], "relaxed_in": "r²SCAN", "starting_structure": "a calculated one from the Alexandria database"}, "values": {"unscreened_plasma_energy_of_free_electrons_eV": 4.77, "least_unscreened_plasma_energy_over_polarisations_eV": 3.82, "polarisation_of_plasmon_and_onset": "across c", "lowest_plasmon_eV": 12.21, "interband_onset_eV": null, "reflectance_percent": {"450 nm": 42, "550 nm": 57, "633 nm": 64, "650 nm": 66}, "permittivity_at_633_nm": {"ε1": -9.9, "ε2": 15}, "interband_ε2": {"0.5 eV": 70, "0.75 eV": 51, "1 eV": 44, "1.25 eV": 32, "1.5 eV": 29, "2 eV": 14, "3 eV": 9.9, "5 eV": 11}, "plasmonic_quality_−ε1/ε2_at_633_nm": 0.67, "colour_CIELAB": {"L*": 80, "a*": 1, "b*": 14, "C*": 14}, "sunlight_absorbed_by_an_opaque_piece_percent": 37, "daylight_through_a_10_nm_film_percent": 34, "width_of_hyperbolic_range_eV": 0.0, "absorption_of_a_small_sphere_in_water_um2_per_um3": {"400 to 700 nm": 21, "700 to 1350 nm": 4.2}, "mean_interband_ε2_from_800_to_2500_nm": 43}, "ground_state": {"method": "r²SCAN", "program": "dft", "energy_above_hull_meV_per_atom": 77, "magnetic_order": "none"}, "notes_on_the_results": {"notes": ["The free electrons' plasma energy is 4.77 eV (5.2 across c and 3.8 along c). The plasmon is given for light polarised across c, where the crystal conducts best. That polarisation's ε₁ first rises through zero at 3.03 eV, but with an ε₂ of 8.5 that is too damped to count as a plasmon. The lowest zero that is sharp, or has little loss, is the plasmon at 12.21 eV.", "Up to 8 eV, the mean ε₂ of the transitions between bands has a local peak of 13 at 4.6 eV. For light polarised across c, the ε₂ of the transitions between bands is already over 1 at 0.3 eV, the lowest energy that is looked at, so no onset is given. A clear window, in which it stays under 1 just above the plasmon, is looked for only where the plasmon lies under 5 eV.", "At 633 nm, by axis, ε is −12 + 17i across c and −5.2 + 11i along c. Depending on the polarisation, it reflects 68% across c and 56% along c, a contrast of 12 points.", "The absorption of a small sphere of it in water has no strong, clear peak between 0.5 and 5 eV, but rises to 45 μm² per μm³ by 5 eV. The sphere's plasmon needs ε₁ near −3.5 and a small ε₂.", "From 2.18 eV to 3.02 eV, ε₁ is negative for one polarisation and positive for another, and that is the widest of several such stretches. But to count as hyperbolic it has to be larger in size than ε₂ in both, and no such range is 0.05 eV wide. Within that stretch it comes nearest at 2.52 eV, where ε is −3.3 + 9.1i across c and 2.1 + 13i along c."]}, "run_times": {"this_property": ["r²SCAN single point with independent-particle optics (6 atoms, 486 k-points, 129 bands, k·p interpolation between the k-points): 86 s on 4 vCPUs (AMD EPYC)."]}}